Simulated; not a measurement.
{"formula": "SrCa6Mg", "space_group": "Amm2", "property": "Bader charges", "method": {"name": "r²SCAN, with Bader's analysis of the density", "program": "our DFT code", "known_error": "In our tests on over 100 crystals, our DFT code's and VASP's mean charges of an element differed by 0.01 e in the median, and by about 0.3 e at most, in perchlorates, where our DFT code's match a calculation with all the electrons."}, "notes": ["A Bader charge is not an oxidation state: in a salt it's usually smaller, and in an alloy it also counts how the atoms share the space.", "Our own script averages the atoms' charges, and gives any maximum of the density on a bond between two like atoms of a non-metal or metalloid to those atoms."], "caution": "Some of these results are doubtful; see the notes after them.", "values": {"mean_charges_e": null}, "structure": {"cell": {"a": 6.324, "b": 7.799, "c": 13.556}, "sites": [["Sr", "2a", 0, 0, 0], ["Ca", "2a", 0, 0, 0.493], ["Ca", "2b", 0.5, 0, 0.6571], ["Ca", "4d", 0, 0.2468, 0.2439], ["Ca", "4e", 0.5, 0.2449, 0.4067], ["Mg", "2b", 0.5, 0, 0.1641]], "relaxed_in": "r²SCAN", "starting_structure": "a calculated one from the Alexandria database"}, "ground_state": {"method": "r²SCAN", "program": "our DFT code", "energy_above_hull_meV_per_atom": 47, "magnetic_order": "ferromagnetic", "kind_of_order_is_decided_in_this_method": false}, "notes_on_the_results": {"notes": ["A run for this analysis departs from the ground state's: a moment differs by 0.42 μB. So one of the two isn't converged, or they are in different states. For that reason its figures, which follow, don't count as the crystal's values.", "Bader charges, in e, as each element's mean: Mg −1.95.", "The density has maxima away from the nuclei, whose 2.56 electrons per formula unit belong to no atom.", "Some are so faint that a small change of the density could remove them. Sr has +0.86 e with them and about +0.50 without and Ca has +0.61 e with them and about +0.24 without, so these charges are not settled.", "The atoms' regions have mean volumes, in Å³, of: Sr 31.2, Ca 31.3 and Mg 69.1. They leave out 14% of the cell, where the density is under 0.001 electrons per bohr³ or belongs to no atom.", "The remaining notes are on the crystal's structure and ground state.", "DFT often gives a metal weak moments that the real one lacks, so this one's may not be real."]}, "run_times": {"this_property": ["Our DFT code, r²SCAN single point with Bader charges, 2 runs (8 atoms, 256 k-points, spin-polarised): 49 to 78 s each on 16 vCPUs (AMD EPYC)."]}}